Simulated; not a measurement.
{"formula": "Ni5AlTe2", "space_group": "I4/mmm", "property": "optical response and colour of a metal", "method": {"name": "r²SCAN+rVV10", "program": "dft", "known_error": "In our tests on 21 metals, its reflectance near 633 nm missed the measured one by 4 percentage points in the median, but by 19 to 28 in copper, TiN and AuAl₂, and in an earlier test by 38 in VN."}, "notes": ["The spectrum is that of independent particles, without local fields or spin–orbit coupling. The free electrons' damping isn't calculated, but taken as 0.1 eV. The transitions between bands are smeared by 0.1 eV, and their lifetimes, which would smooth peaks and dips, are left out.", "A reflectance is a flat surface's at normal incidence, and the colour is that of its mirror reflection in daylight. They and ε are means over polarisations. The film is free-standing and has that mean ε, and the sunlight is AM1.5G. The sphere is far smaller than the wavelength, and a value for a range is a mean over photon energy.", "These are the figures of the magnetic order that is given, and can change much with that order. The plasma energy and colour can be far off if the moments are false. Local fields would change ε most for light polarised perpendicular to its layers.", "The lowest plasmon is taken as the first energy at which ε₁ rises through zero with an ε₂ under 2, or under 5 if that zero is sharp. The strongest peak of energy loss can lie far higher. Over 8 eV ε₁ often grazes zero, so the plasmon can be many eV wide, and another zero could have counted. Its energy hasn't been tested against measurement."], "caution": "The crystal's structure or ground state is in some doubt; see the notes after the results.", "values": {"unscreened_plasma_energy_of_free_electrons_eV": 3.02, "least_unscreened_plasma_energy_over_polarisations_eV": 1.52, "polarisation_of_plasmon_and_onset": "across c", "lowest_plasmon_eV": 18.41, "interband_onset_eV": null, "reflectance_percent": {"450 nm": 58, "550 nm": 61, "633 nm": 61, "650 nm": 61}, "permittivity_at_633_nm": {"ε1": -3.4, "ε2": 23}, "interband_ε2": {"0.5 eV": 36, "0.75 eV": 39, "1 eV": 25, "1.25 eV": 31, "1.5 eV": 37, "2 eV": 23, "3 eV": 7.1, "5 eV": 5.7}, "plasmonic_quality_−ε1/ε2_at_633_nm": 0.15, "colour_CIELAB": {"L*": 82, "a*": 0, "b*": 3, "C*": 3}, "sunlight_absorbed_by_an_opaque_piece_percent": 41, "daylight_through_a_10_nm_film_percent": 22, "width_of_hyperbolic_range_eV": 0.0, "absorption_of_a_small_sphere_in_water_um2_per_um3": {"400 to 700 nm": 21, "700 to 1350 nm": 3.7}, "mean_interband_ε2_from_800_to_2500_nm": 33}, "structure": {"cell": {"a": 3.625, "c": 19.541}, "sites": [["Ni", "2a", 0, 0, 0], ["Ni", "8g", 0, 0.5, 0.0859], ["Al", "2b", 0, 0, 0.5], ["Te", "4e", 0, 0, 0.1725]], "relaxed_in": "r²SCAN+rVV10", "starting_structure": "a guess, made by putting other elements into another crystal's structure, and relaxing or resizing it with learned potentials"}, "ground_state": {"method": "r²SCAN+rVV10", "program": "dft", "energy_above_hull_meV_per_atom": 0, "magnetic_order": "antiferromagnetic", "kind_of_order_is_decided_in_this_method": false}, "notes_on_the_results": {"notes": ["The free electrons' plasma energy is 3.02 eV (3.5 across c and 1.5 along c). The plasmon is given for light polarised across c, where the crystal conducts best. That polarisation's ε₁ first rises through zero at 0.49 eV, but with an ε₂ of 51 that is too damped to count as a plasmon. The lowest zero that is sharp, or has little loss, is the plasmon at 18.41 eV. By axis, the lowest plasmons are: none under 8 eV (a zero at 0.49 eV is too damped) across c and 3.15 eV (a zero at 0.17 eV is too damped) along c.", "Up to 8 eV, the mean ε₂ of the transitions between bands has local peaks of 44 at 0.6 eV and 38 at 1.4 eV. For light polarised across c, the ε₂ of the transitions between bands is already over 1 at 0.3 eV, the lowest energy that is looked at, so no onset is given. A clear window, in which it stays under 1 just above the plasmon, is looked for only where the plasmon lies under 5 eV.", "At 633 nm, by axis, ε is −9.4 + 21i across c and 8.5 + 28i along c. Depending on the polarisation, it reflects 64% across c and 55% along c, a contrast of 9 points.", "Between 0.5 and 5 eV, a small sphere of it in water absorbs with its most prominent peak at 4.40 eV, where its cross-section for each volume is 62 μm² per μm³ and ε is −0.63 + 4.6i for the polarisation that absorbs most. The sphere's plasmon needs ε₁ near −3.5 and a small ε₂.", "From 3.15 eV to 4.53 eV, ε₁ is negative for one polarisation and positive for another, and that is the widest of several such stretches. But to count as hyperbolic it has to be larger in size than ε₂ in both, and no such range is 0.05 eV wide. Within that stretch it comes nearest at 3.27 eV, where ε is −2.4 + 6.4i across c and 2.0 + 4.9i along c.", "The remaining notes are on the crystal's structure and ground state.", "The magnetic order is undecided, since the lowest states are too close to rank with confidence. Only some starts reach its moments, and DFT often gives such a metal moments that the real one lacks, so this one's may not be real."]}, "run_times": {"this_property": ["r²SCAN+rVV10 single point with independent-particle optics (8 atoms, 675 k-points, 64 empty bands, k·p interpolation between the k-points, spin-polarised): 9.8 min on 16 vCPUs (AMD EPYC)."]}}